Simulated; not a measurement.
{"formula": "Na2SO4", "space_group": "Fddd", "property": "the electronic and static permittivities, Born charges and optical vibrations at Γ", "method": {"name": "the dielectric response, starting from the crystal as relaxed in PBE", "program": "our DFT code", "run_in": "PBE", "as_run": ["Our DFT code calculated the response to a field and the vibrations at Γ by perturbation theory in PBE, for the relaxed crystal."], "by_quantity": ["birefringence: PBE, of the electrons alone, at long wavelengths; in size", "refractive index: PBE, of the electrons alone, at long wavelengths"], "in_general": "Perturbation theory gives the electronic permittivity and, except in most magnets, the Born charges. Where it can't take the ground state's functional, another stands in. Harmonic vibrations give the ions' part. Against measurements, r²SCAN's electronic permittivity was typically 5% off (HSE06's 2%), at worst 31% high or 66% low, and the top frequency 3%. Across 120 crystals, r²SCAN's static permittivity was typically 4% off below 20, and 21% above. Our DFT code gives the electrons' response and force constants. A repeat uses VASP. Our own scripts take slopes where runs give only forces or Berry phases, impose symmetry and sum rules, find the modes, and apply Gonze and Lee's formulas."}, "notes": ["Our DFT code calculated the response to a field and the vibrations at Γ by perturbation theory in PBE, for the relaxed crystal."], "structure": {"origin_choice": 2, "cell": {"a": 5.947, "b": 9.976, "c": 12.485}, "sites": [["Na", "16f", 0.125, 0.4392, 0.125], ["S", "8a", 0.125, 0.125, 0.125], ["O", "32h", 0.0207, 0.2863, 0.4428]], "relaxed_in": "PBE", "starting_structure": "a measured one from the Crystallography Open Database"}, "values": {"electronic_permittivity": 2.24, "static_permittivity": 6.1, "refractive_index": 1.496, "birefringence": 0.015, "lowest_optical_vibration_at_Γ_in_cm⁻¹": 85, "highest_vibration_at_Γ_without_the_longitudinal_shift_in_cm⁻¹": 1095, "highest_vibration_at_Γ_with_the_longitudinal_shift_in_cm⁻¹": 1144}, "notes_on_the_results": {"notes": ["Electronic permittivity ε∞, with the ions held: 2.22 along a, 2.26 along b and 2.23 along c, with a mean of 2.24. Well below the gap and above the vibrations, the mean gives a refractive index of 1.496, and the birefringence is 0.015.", "Born charges in e, as means over directions: Na +1.13, S +3.10, O −1.34 (principal values −2.10, −1.01 and −0.91).", "Static permittivity, with the ions free and the cell held: 6.46 along a, 7.45 along b and 4.50 along c, with a mean of 6.13. Of the 3.90 that the ions add to the mean, 1.18 comes from the vibration at 155 cm⁻¹ (kinetic energy 63% Na and 29% O), 1.03 from that at 138 cm⁻¹ (53% O and 42% Na) and 0.55 from that at 166 cm⁻¹ (71% O and 26% Na). The polar vibrations' mean frequency, weighted by what each adds and taken over inverse squares, is 167 cm⁻¹.", "Optical vibrations at Γ, without the longitudinal shift, run from 85 to 1095 cm⁻¹, and number 39. The lowest one's kinetic energy is 48% Na, 41% O and 12% S, and the highest one's 54% O and 45% S. With the field that a long polar wave brings, the highest frequency in any direction is 1144 cm⁻¹."]}, "run_times": {"this_calculation": ["Our DFT code, PBE DFPT Γ-point phonons, permittivity and Born charges with their ground state (14 atoms, 63 k-points): 67 s on 16 vCPUs (Intel Xeon)."]}}